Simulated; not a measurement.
{"material": "amorphous Ge₂₆Te₇₄", "family": "selector and phase-change alloys", "design": {"base": "Te", "second": "Ge", "second_percent": 26, "third": null, "third_percent": 0, "fourth": null, "fourth_percent": 0}, "nominal_atomic_percent": {"Ge": 26.0, "Te": 74.0}, "method": "A learned potential (a NEP) cooled 6 melts of about 100 atoms (starting temperature 1200 K) at 0.7 K/ps, under 0.3 GPa, and another, PET-MAD, annealed them. r²SCAN+rVV10 then relaxed each glass's atoms and volume at 0 K. The melts were cooled under a load, which was chosen to bring six trial glasses near their measured densities. So fast a quench leaves more disorder than a real glass has, and the composition may really crystallise or unmix. VASP then calculated the cells in r²SCAN+rVV10 at one k-point, without spin. A cell counts as relaxed if no force is over 0.15 eV/Å. A learned potential proposes how the ions follow a strain or a field, and directions in which it slides are pinned. That can leave one cell's modulus a fifth too high. The moduli are Voigt's averages, an upper bound. Neighbours are counted within 0.4 Å of the sum of their covalent radii but not across four-membered rings, and their means are over the atoms. The mean bond length averages each kind of bond's median. The formation energy is from the elements' crystals and molecules, whose runs had their own cutoff and k-meshes, with no correction. The electrons' responses are plain r²SCAN's. The spectrum is of independent electrons on a finer mesh, with the empty bands raised by HSE06's shift. Tauc's line is fitted where α is 100,000 to 400,000 per cm. The index is at 1550 nm, from that spectrum alone. The index leaves out the defects' absorption, below the Tauc gap or under 0.25 eV in r²SCAN. A nearly gapless cell's index can be a fifth from the others'.", "check_against_measurements": {"summary": "Against measurements on chalcogenide films and glasses, this method's mean error, and its root-mean-square error in a change, were: density 3% low and 4% (32 cases, and 1 with no value); Young's modulus 14% low and 20% (32 cases); index 7% high and 11% (18 cases); dielectric constant κ 4% high and 24% (8 cases, and 2 with no value); Tauc gap 22% low and 29% (27 cases). Over amorphous materials of all sorts, they were 1% high and 2% for 50 bond lengths, and 1% high and 13% for 53 coordination numbers. Between like materials the Tauc gap did no better than predicting no change. There were too few cases to judge dielectric constant κ. No formation energy or thermal conductivity was compared.", "properties": {"density": {"bar": "met", "least_change_taken_as_resolved": "10%"}, "Young's modulus": {"bar": "missed, with an error in a change of 20%, against a bar of 13% and 44% for predicting no change", "least_change_taken_as_resolved": "22%"}, "refractive index": {"bar": "missed, with an error in a change of 11%, against a bar of 3.5% and 22% for predicting no change", "least_change_taken_as_resolved": "13%"}, "mean bond length": {"bar": "missed, with an error in a change of 2.7% among films, against a bar of 2% and 22% for predicting no change", "least_change_taken_as_resolved": "4%"}, "mean coordination number": {"bar": "missed, with an error in a change of 13% (15% among films), against a bar of 10% and 69% for predicting no change", "least_change_taken_as_resolved": "17%"}}, "failed": {"Tauc gap, between like materials": "an error in a change of 29%, against a bar of 9% and 24% for predicting no change"}}, "remarks": ["Tauc's line is fitted to the cells' mean r²SCAN spectrum of independent electrons, raised by that much, where α is 100,000 to 400,000 cm⁻¹."], "density_g_per_cm3": {"mean": 5.412, "standard_error": 0.034, "cells": 6}, "youngs_modulus_gpa": {"mean": 19.979, "standard_error": 0.82, "cells": 6}, "refractive_index": {"mean": 4.467, "standard_error": 0.097, "cells": 4}, "tauc_gap_ev": {"mean": 0.604, "standard_error": 0.022, "cells": 4}, "mean_coordination": {"mean": 2.607, "standard_error": 0.037, "cells": 6}, "mean_bond_length_angstrom": {"mean": 2.701, "standard_error": 0.009, "cells": 6}, "formation_energy_ev_per_atom": {"mean": 0.072, "standard_error": 0.002, "cells": 6}, "reuss_lower_bound_on_youngs_modulus_gpa": 18.36, "neighbours": {"Ge": {"Ge": {"number": 0.09, "median_distance_angstrom": 2.531}, "Te": {"number": 3.609, "median_distance_angstrom": 2.653}}, "Te": {"Ge": {"number": 1.268, "median_distance_angstrom": 2.653}, "Te": {"number": 0.955, "median_distance_angstrom": 2.834}}}, "spectrum": {"note": "Near and below the gap it includes the defect states that so fast a quench leaves.", "photon_energy_ev": [0.1, 0.6, 1.1, 1.6, 2.1, 2.6, 3.1, 3.6], "epsilon_2": [0.0, 1.262, 7.661, 13.585, 15.972, 15.718, 13.081, 11.286]}, "notes_on_the_results": {"remarks": ["Cell 1 gave no response to a field. The electrons didn't reach self-consistency.", "Cell 2 gave no response to a field. The electrons didn't reach self-consistency.", "Cell 4 gave no response to a field. Its ε∞ was very uneven or far too large, as a level in the gap can make it, and is left out.", "HSE06's highest filled and lowest empty levels at Γ, which may be a defect's, lie 0.75, 0.71, 0.63, 0.71 eV apart in the cells. It puts the six levels on each side of the gap 0.32 eV further apart, on average, than r²SCAN does.", "The cells' own indices are 4.681, 4.216, 4.467, 4.507, and those cells' mean density is 5.369 g/cm³.", "These cells' mean spectrum absorbs at the index's wavelength (α is about 40,000 cm⁻¹), so that figure is the real part."]}, "run_times": ["melt and quench on a learned NEP in LAMMPS, and an anneal on PET-MAD-S 1.6, 6 runs (100 atoms): 687 to 747 s each on 4 vCPUs (Intel Xeon).", "r²SCAN+rVV10 relaxation in VASP, 6 runs (100 atoms): 856 to 2,336 s each on 16 vCPUs (AMD EPYC).", "r²SCAN response to a field in VASP, with no result, 2 runs: 4,970 to 10,559 s each on 16 vCPUs (AMD EPYC, Intel Xeon).", "r²SCAN+rVV10 elastic constants in VASP, 6 runs (100 atoms): 956 to 3,250 s each on 16 vCPUs (AMD EPYC, Intel Xeon).", "HSE06 levels in VASP, 4 runs (100 atoms): 178 to 322 s each on 16 vCPUs (AMD EPYC, Intel Xeon).", "r²SCAN optical spectrum in VASP, 4 runs (100 atoms): 440 to 821 s each on 16 vCPUs (AMD EPYC, Intel Xeon).", "r²SCAN response to a field in VASP, 2 runs (100 atoms): 4,658 to 4,805 s each on 16 vCPUs (AMD EPYC).", "r²SCAN+rVV10 force constants in VASP, 2 runs (100 atoms): 601 to 838 s each on 16 vCPUs (AMD EPYC, Intel Xeon)."]}